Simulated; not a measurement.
{"formula": "MnB2O4", "space_group": "C2/c", "property": "lattice thermal conductivity", "of": {"temperature_K": 600}, "method": {"name": "the phonons' Boltzmann equation with three-phonon, four-phonon and isotope scattering but none by spins, and wave-like tunnelling between branches, on forces from r²SCAN+U", "program": "The DFT code, phono3py 4.13 and FourPhonon 1.3, with our own scripts for the force constants", "known_error": "In our test of r²SCAN near 300 K on 44 crystals that are bonded in three dimensions, it lay typically 13% above single crystals' measured values and 50% above polycrystals', and one in ten was off by a factor of 2. None of those was a metal or a magnet, or held hydrogen."}, "notes": ["The crystal is taken as perfectly ordered, and any mixing of its elements on one kind of site, as in a solid solution, would usually lower the conductivity, and greatly if their masses differ widely.", "The conductivity is a mean over directions, for the perfect lattice as it is at 0 K, whether or not that survives to this temperature.", "The force constants were fitted to the forces in 50 randomly displaced supercells, with Born charges found by perturbation theory with PBEsol+U, on the crystal as relaxed in that, with a U of 3.9 eV on Mn.", "The forces are those of the antiferromagnetic state that was calculated, at 0 K. Heat that the spins carry is left out, and so is their scattering of phonons. That scattering would lower the lattice's part, above all where the spins are disordered. In our test at 300 K, MnF₂, MnO and MnTe, and NiO and Fe₂O₃ with a U, came out at 0.7 to 1.4 times their measured conductivities, but Cr₂O₃ at 3.4 times.", "The strongest bonds set the cubic forces' share, which says little of a loosely held atom.", "The carriers' medians are weighted by the heat that each mode carries, and that of the free path needn't be the product of the other two. These medians follow whichever modes still carry the heat, so more scattering can raise them.", "The carriers' speed along a direction is only its part that way, and the figures that name no direction are of the mean.", "Branches are counted from the lowest at each wavevector.", "The phonons' mesh has 630 wavevectors, and a listed mode's share of the heat is that of all its equivalent wavevectors together. The modes nearest Γ also stand for the longer waves that the mesh misses, so their shares, and those of the lowest frequencies, depend on the mesh.", "Tunnelling between branches is in the conductivity, and is left out of the shares of the heat and of the medians.", "An element's sites are numbered in the order in which the structure lists them.", "The heat capacity and the diffusivity too are the vibrations' alone.", "Wavevectors q are in the reciprocal axes of the conventional cell.", "The remaining notes are on the crystal's structure and ground state.", "In our tests on oxides of divalent Mn or Ni, the gap in r²SCAN with a U was mostly too narrow, by up to 1.8 eV.", "r²SCAN+U can choose the wrong magnetic order, or give one to a crystal that really has none."], "caution": "The crystal's structure or ground state is in some doubt; see the notes after the results.", "structure": {"cell": {"a": 9.625, "b": 5.806, "c": 4.451, "beta": 108.15}, "sites": [["Mn", "4e", 0, 0.1756, 0.25], ["B", "8f", 0.1921, 0.392, 0.886], ["O", "8f", 0.145, 0.422, 0.5471], ["O", "8f", 0.1466, 0.1574, 0.971]], "relaxed_in": "r²SCAN+U (U = 1.7 eV on Mn)", "starting_structure": "a calculated one from the Open Quantum Materials Database"}, "values": {"conductivity_W_per_m_K": 5.9, "conductivity_by_axis_W_per_m_K": {"a": 3.8, "b": 6.1, "c": 8.5}, "principal_conductivities_W_per_m_K": [3.0, 6.1, 8.5], "isotopically_pure_conductivity_W_per_m_K": 6.0, "conductivity_in_100_nm_grains_W_per_m_K": 5.1, "conductivity_by_axis_within_one_100_nm_grain_W_per_m_K": {"a": 3.1, "b": 5.4, "c": 7.4}, "frequency_below_which_heat_is_carried_in_100_nm_grains_cm-1": {"50%": 207, "90%": 706}, "percent_of_heat_by_the_lowest_three_branches_in_100_nm_grains": 43, "lattice_thermal_diffusivity_mm2_per_s": 1.5, "isochoric_heat_capacity_MJ_per_m3_K": 4.04, "heat_carriers": {"median_free_path_nm": 3.1, "median_speed_km_per_s": 3.7, "median_lifetime_ps": 1.1, "percent_of_heat_capacity_that_carries_half_the_heat": 3.1}, "heat_carriers_along_the_best_direction": {"median_speed_km_per_s": 3.2, "median_lifetime_ps": 0.94, "percent_of_heat_capacity_that_carries_half_the_heat": 2.2}, "heat_carriers_along_the_worst_direction": {"median_speed_km_per_s": 2.5, "median_lifetime_ps": 2.5, "percent_of_heat_capacity_that_carries_half_the_heat": 0.38}, "frequency_below_which_heat_is_carried_cm-1": {"50%": 143, "90%": 680}, "percent_of_heat_by_frequency_cm-1": {"0 to 100": 38, "100 to 200": 18, "200 to 300": 10, "300 to 400": 8, "400 to 500": 6, "500 to 600": 5, "600 to 700": 5, "700 to 800": 4, "800 to 900": 1, "over 900": 4}, "percent_of_heat_by_branch": {"1": 12, "2": 21, "3": 17, "4": 2, "5": 2, "6": 1, "7 to 42": 44}, "modes_that_carry_the_most_heat": [{"branch": 2, "at": "q = (0, 1/7, 0)", "equivalent_wavevectors": 2, "frequency_cm-1": 49, "speed_km_per_s": 5.8, "lifetime_ps": 21, "percent_of_heat": 3.2}, {"branch": 3, "at": "q = (0, 0, 1/9)", "equivalent_wavevectors": 2, "frequency_cm-1": 80, "speed_km_per_s": 8.9, "lifetime_ps": 8.2, "percent_of_heat": 2.9}, {"branch": 3, "at": "q = (1/5, 0, 0)", "equivalent_wavevectors": 2, "frequency_cm-1": 58, "speed_km_per_s": 8.0, "lifetime_ps": 11, "percent_of_heat": 2.5}, {"branch": 2, "at": "q = (1/5, 0, −1/9)", "equivalent_wavevectors": 2, "frequency_cm-1": 50, "speed_km_per_s": 5.4, "lifetime_ps": 18, "percent_of_heat": 2.2}, {"branch": 3, "at": "q = (1/5, 1/7, −1/9)", "equivalent_wavevectors": 4, "frequency_cm-1": 114, "speed_km_per_s": 8.2, "lifetime_ps": 4.3, "percent_of_heat": 2.0}, {"branch": 3, "at": "q = (1/5, 0, −1/9)", "equivalent_wavevectors": 2, "frequency_cm-1": 90, "speed_km_per_s": 9.2, "lifetime_ps": 5.5, "percent_of_heat": 1.9}, {"branch": 3, "at": "q = (0, 1/7, 1/9)", "equivalent_wavevectors": 4, "frequency_cm-1": 108, "speed_km_per_s": 8.5, "lifetime_ps": 3.3, "percent_of_heat": 1.7}, {"branch": 2, "at": "q = (0, 0, 1/9)", "equivalent_wavevectors": 2, "frequency_cm-1": 49, "speed_km_per_s": 5.7, "lifetime_ps": 9.8, "percent_of_heat": 1.4}], "heat_capacity_weighted_anharmonic_linewidth_percent_of_frequency": 2.9, "cubic_forces_at_classical_thermal_displacements_percent_of_harmonic": 16, "four_phonon_percent_of_heat_carrying_phonons_scattering": 14, "tunnelling_percent_of_conductivity": 16}, "ground_state": {"method": "r²SCAN+U", "program": "dft", "energy_above_hull_meV_per_atom": 27, "magnetic_order": "antiferromagnetic"}, "notes_on_the_results": {"notes": ["The direction of the lowest principal value lies 4° from the normal to b and c.", "The conductivity would be 16% higher without four-phonon scattering, and 1% lower in the relaxation-time approximation.", "Our own correction for the longest sound waves, which phono3py's mesh samples poorly, gives 10% of the conductivity.", "The grains' walls are taken to scatter every phonon. The conductivity in grains includes 0.93 W/(m K) of tunnelling, which was calculated again with the walls' scattering added to the modes' widths. The values by axis within one grain include tunnelling.", "Tunnelling isn't calculated again for the mean values without four-phonon scattering and with one isotope of each element, but is held at 0.92 W/(m K).", "By the fitted force constants, the lowest optical mode at Γ is 143 cm⁻¹, with 95% of its kinetic energy on Mn; and the lowest mode of the waves that double the cell, at the zone-boundary point q = (1, 0, 0), is 38 cm⁻¹, with 50% of its kinetic energy on O (27% on O2 and 23% on O1), 34% on Mn and 16% on B. Under 40 cm⁻¹ the fit can be off by tens of cm⁻¹, and can hide a weak instability. A mode can be low because its atoms are heavy, so these shares needn't show which atom is held most loosely.", "A separate calculation of its harmonic spectrum, by frozen waves, found no imaginary mode at its own wavevectors.", "The remaining notes are on the crystal's structure and ground state.", "Another structure of this formula, one from the Materials Project in space group P2_1/c, lies 7 meV per atom below the crystal."]}, "run_times": {"this_property": ["Drawing of randomly displaced supercells: 3 s on 4 vCPUs (AMD EPYC).", "r²SCAN+U single point, 54 runs (spin-polarised): from 18 s (84 atoms, 2×2×2 k-mesh) to 97 s (140 atoms, 6 k-points) on 16 vCPUs (Intel Xeon), summing to 39 min.", "PBEsol+U single point (28 atoms, 40 k-points, spin-polarised): 19 s on 4 vCPUs (Intel Xeon).", "PBEsol+U single point (28 atoms, 168 k-points, spin-polarised): 17 s on 16 vCPUs (Intel Xeon).", "PBEsol+U relaxation (28 atoms, 40 k-points, spin-polarised, 5 steps): 9 s on 16 vCPUs (Intel Xeon).", "PBEsol+U single point with band energies, 2 runs (28 atoms, 168 k-points, spin-polarised): 16 s (bands at 20 k-points) and 21 s (bands at 90 k-points) on 16 vCPUs (Intel Xeon).", "PBEsol+U DFPT permittivity and Born charges with their ground state (28 atoms, 40 k-points, further k-points of its own for the field's response, spin-polarised): 29 s on 16 vCPUs (Intel Xeon).", "phono3py and FourPhonon, phonon Boltzmann transport with three-phonon scattering and randomly sampled four-phonon processes, after a fit of force constants to given forces (14 atoms, 630 three-phonon q-points): 6.0 min on 16 vCPUs (AMD EPYC).", "Together these used 12 vCPU-hours."]}}